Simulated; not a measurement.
{"formula": "MoO3", "space_group": "Cmcm", "property": "dielectric response", "method": {"name": "r²SCAN perturbation theory, at 0 K", "program": "dft", "known_error": "In our tests against measurements, in r²SCAN, electronic permittivities over 5, in transition metals' compounds, were typically 16% too high (12 crystals), and static ones over 40 were from 6 to 130% too high, the largest worst (8, mostly measured at room temperature)."}, "notes": ["The indices and the reflectance, at normal incidence, hold well below the gap and above the vibrations, and the polarisability is by Clausius and Mossotti's relation. A single permittivity is a mean over directions, and the single index and the reflectance follow from the mean electronic permittivity. The principal indices are listed lowest first, and the birefringence is their spread.", "Tensors have x along a and y in the plane of a and b, and a Born tensor is that of the atom at its site's listed position, with a row for each direction of the field. An element's sites are numbered in the structure's order.", "The listed frequencies are harmonic, at Γ and transverse, with each degenerate set given once. Stability away from Γ wasn't calculated.", "The remaining notes are on the crystal's structure and ground state.", "A crystal with this formula and space group has been made, but this one began from another, predicted structure, and needn't have the same arrangement of atoms.", "The gap in r²SCAN is typically 20 to 30% too narrow, by our tests."], "caution": "The crystal's structure or ground state is in some doubt; see the notes after the results.", "values": {"static_permittivity": 56.4, "electronic_permittivity": 5.08, "ionic_permittivity": 51.4, "refractive_index": 2.25, "principal_refractive_indices": [2.021, 2.172, 2.535], "birefringence": 0.515, "reflectance_below_the_gap": 0.148, "electronic_polarisability_Å3_per_formula_unit": 7.86, "static_permittivity_tensor": [[9.27, 0, 0], [0, 7.18, 0], [0, 0, 153]], "electronic_permittivity_tensor": [[4.72, 0, 0], [0, 4.08, 0], [0, 0, 6.43]], "born_charges_e": [{"site": "Mo", "mean": 7.64, "tensor": [[7.07, 0, 0], [0, 5.51, 0], [0, 0, 10.35]]}, {"site": "O1", "mean": -3.36, "tensor": [[-0.86, 0, 0], [0, -1.21, -0.92], [0, -1.96, -8.02]]}, {"site": "O2", "mean": -2.14, "tensor": [[-3.11, -2.01, 0], [-1.66, -2.15, 0], [0, 0, -1.16]]}], "infrared_active_frequencies_cm-1": [138, 219, 282, 300, 352, 360, 556, 775, 856, 963], "permittivity_that_each_adds": [46.3, 0.0, 0.1, 0.3, 0.48, 0.55, 2.23, 0.97, 0.45, 0.0], "other_optical_frequencies_cm-1": [95, 145, 261, 268, 284, 284, 313, 348, 478, 769, 868], "highest_polar_longitudinal_frequency_cm-1": 996}, "measured": ["Measured on MoO3 (Pnma): electronic permittivity 5.7.", "Measured on MoO3 (Pnma): highest zone-centre phonon 1004 cm⁻¹ (298 K, b_u Mo-O1 stretch, infrared spectroscopy).", "Measured on MoO3 (Pnma): highest zone-centre phonon 1000 cm⁻¹ (298 K, b_u Mo-O1 stretch, infrared spectroscopy).", "Measured on MoO3 (orthorhombic alpha, Pnma): highest zone-centre phonon 994 cm⁻¹ (powder, micro-Raman).", "Measured on MoO3 (Pnma): refractive index 2.3.", "Measured on MoO3 (Pnma): static permittivity 18 (298 K, at 1-40 kHz).", "Measured on MoO3 (Pnma): static permittivity 35 (298 K).", "Measured on MoO3 (Pnma): static permittivity 17 (at 1 kHz)."], "structure": {"cell": {"a": 5.577, "b": 5.627, "c": 7.285}, "sites": [["Mo", "4c", 0, 0.0843, 0.25], ["O", "4a", 0, 0, 0], ["O", "8g", 0.2414, 0.2761, 0.25]], "relaxed_in": "r²SCAN", "starting_structure": "a guess, made by putting other elements into another crystal's structure, and relaxing or resizing it with learned potentials"}, "ground_state": {"method": "r²SCAN", "program": "dft", "energy_above_hull_meV_per_atom": 5, "magnetic_order": "none"}, "notes_on_the_results": {"notes": ["Of the 51.4 that the ions add to the mean permittivity, 46.3 comes from the vibration at 138 cm⁻¹ (kinetic energy 69% O and 31% Mo). The polar vibrations' mean frequency, weighted by what each adds and taken over inverse squares, is 144 cm⁻¹.", "The lowest optical vibration's kinetic energy is 64% Mo and 36% O, and the highest one's 100% O.", "The structure's symmetry forbids piezoelectricity.", "The remaining notes are on the crystal's structure and ground state.", "The crystal lies 5 meV per atom above another structure of this formula, one built by analogy with a form of WO₃, in space group P-1."]}, "run_times": {"this_property": ["r²SCAN DFPT Γ-point phonons, permittivity and Born charges with their ground state (8 atoms, 144 k-points, further k-points of its own for the field's response): 18 s on 16 vCPUs (AMD EPYC).", "r²SCAN DFPT Γ-point phonons with their ground state (8 atoms, 486 k-points): 23 s on 16 vCPUs (AMD EPYC).", "Together these used 11 vCPU-minutes."]}}